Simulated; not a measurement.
{"formula": "Fe4NiIr7", "space_group": "P-3m1", "property": "relaxed structure and formation energy", "method": {"name": "r²SCAN", "program": "dft", "known_error": "On magnetic metals in our tests, it missed measured formation enthalpies by 0.08 eV per atom and volumes by 2% on average. Its competing phases and elements may have used any of our builds. Put on one zero, their energies agreed within 0.13 meV per atom in nine of ten, but about one magnetic run in fifty ended in another state."}, "notes": ["A learned potential took the relaxation's first steps, and DFT finished it. No distortion of lower symmetry was looked for, except any that an order of spins or orbitals brings, so the crystal may be unstable against one.", "The values with spin–orbit coupling rest on a further run, with no atom moved and the spins started along c. All the others leave it out.", "The hull is built from a list of measured and predicted phases of these elements, in the same method. Most of those were relaxed by a learned potential and then loosely by DFT, which in a few left the potential's cell as it was.", "In our tests the cohesive energies of 22 transition metals missed by 0.4 eV per atom on average, and a compound carries its elements' errors in proportion.", "The states at the Fermi level are averaged over about 0.1 eV.", "A label such as Fe1 counts that element's sites, in the structure's order.", "The formation energy is relative to ferromagnetic bcc Fe, ferromagnetic fcc Ni and fcc Ir.", "Our list of phases has no other structure of this formula, so none was compared.", "r²SCAN puts the magnetic metals Cr, Fe and Co too low in energy beside many of their compounds, so one that has been made can seem unstable, most of all where that element is among its competing phases. In our tests, the formation energies of CoSb, Co₂P, Zr₂Co, HfCo₂, FeGe, FeSi and Cr₃Si lay about 0.1 to 0.2 eV per atom above measured ones, but those of Pt's alloys with Cr or Fe (CrPt₃, FePt, FePt₃ and Fe₃Pt) lay about as far below.", "r²SCAN can give a metal moments that are too large, or that the real one lacks, and can choose the wrong order."], "caution": "Some of these results are doubtful; see the notes after them.", "values": {"formation_energy_eV_per_atom": -0.054, "energy_above_hull_meV_per_atom": 91, "cohesive_energy_eV_per_atom": 6.15, "band_gap_eV": 0.0, "states_at_fermi_level_per_eV_per_atom": 0.91, "unenhanced_sommerfeld_coefficient_mJ_per_K2_per_mol_of_atoms": 2.15, "density_g_per_cm3": 16.82, "volume_Å3_per_atom": 13.39, "magnetic_order": "ferrimagnetic", "kind_of_order_is_decided_in_this_method": true, "net_moment_μB_per_formula_unit": 1.13, "formation_energy_with_spin_orbit_eV_per_atom": -0.063, "band_gap_with_spin_orbit_eV": 0.0, "states_at_fermi_level_with_spin_orbit_per_eV_per_atom": 0.92, "dimensions_of_bonding": 3, "is_polar": false, "nearest_neighbours_Å": {"Ni–Ir": 2.6, "Fe–Ir": 2.61}, "neighbours": {"Fe1 and Fe2": "6 Ir at 2.61 to 2.63 Å and 6 Fe at 2.69 Å [cuboctahedron]", "Ni": "6 Ir at 2.60 Å and 6 Ni at 2.69 Å [cuboctahedron]", "Ir1": "6 Fe at 2.63 Å and 6 Ir at 2.69 Å [cuboctahedron]", "Ir2 and Ir3": "3 Fe at 2.61 Å and 9 Ir at 2.69 to 2.78 Å [cuboctahedron]", "Ir4": "3 Ni at 2.60 Å, 3 Fe at 2.62 Å and 6 Ir at 2.69 Å [cuboctahedron]"}, "lowest_mixture_of_other_formulas": [{"formula": "FeIr", "space_group": "Pm-3m", "share_of_atoms": 0.518, "formation_energy_eV_per_atom": -0.2, "structure_is_by_analogy": true}, {"formula": "FeIr7", "space_group": "Fm-3m", "share_of_atoms": 0.37, "formation_energy_eV_per_atom": -0.071, "structure_is_from": "Alexandria"}, {"formula": "FeNi3", "space_group": "Pm-3m", "share_of_atoms": 0.111, "formation_energy_eV_per_atom": -0.13, "structure_is_from": "the Materials Project"}], "energy_above_that_mixture_meV_per_atom": 91}, "structure": {"cell": {"a": 2.691, "c": 25.615}, "sites": [["Fe", "2d", "1/3", "2/3", 0.1636], ["Fe", "2d", "1/3", "2/3", 0.4173], ["Ni", "1a", 0, 0, 0], ["Ir", "1b", 0, 0, 0.5], ["Ir", "2c", 0, 0, 0.2453], ["Ir", "2d", "1/3", "2/3", 0.6646], ["Ir", "2d", "1/3", "2/3", 0.9186]], "relaxed_in": "r²SCAN", "before_relaxation": {"source": "a calculated one from the Alexandria database", "space_group": "P-3m1", "cell": {"a": 2.699, "c": 25.657}, "sites": [["Fe", "2d", "1/3", "2/3", 0.1637], ["Fe", "2d", "1/3", "2/3", 0.4167], ["Ni", "1a", 0, 0, 0], ["Ir", "1b", 0, 0, 0.5], ["Ir", "2c", 0, 0, 0.2453], ["Ir", "2d", "1/3", "2/3", 0.6645], ["Ir", "2d", "1/3", "2/3", 0.9179]]}}, "notes_on_the_results": {"notes": ["In its magnetic order, a distortion shifts atoms by up to 0.02 Å, which is averaged out in the structure that is given."]}, "run_times": {"relaxation_and_ground_state": ["The learned potential PET-OMat, first guess at the structure, which DFT may not use (12 atoms): 7 s on 4 vCPUs (Intel Xeon).", "r²SCAN single point, 2 runs (12 atoms): 9 s (441 k-points, light settings) and 17 s (81 k-points, spin-polarised) on 4 vCPUs (Intel Xeon).", "r²SCAN single point, 25 runs (spin-polarised): from 8 s (12 atoms, 441 k-points, light settings) to 3.4 min (24 atoms, 256 k-points, light settings) on 16 vCPUs, summing to 26 min.", "r²SCAN relaxation, 8 runs (spin-polarised): from 24 s (12 atoms, 392 k-points, 6 steps) to 92 s (24 atoms, 120 k-points, 5 steps) on 16 vCPUs (Intel Xeon), summing to 6.8 min.", "r²SCAN single point with band energies (12 atoms, 648 k-points, bands at 170 k-points, spin-polarised): 67 s on 16 vCPUs (Intel Xeon).", "r²SCAN single point with density of states (12 atoms, 144 k-points, 1,152-point k-mesh for the density of states, spin-polarised): 40 s on 16 vCPUs (Intel Xeon).", "r²SCAN+SOC single point with density of states (12 atoms, 144 k-points, 1,152-point k-mesh for the density of states): 4.2 min on 16 vCPUs (Intel Xeon).", "Together these used 10 vCPU-hours."]}}